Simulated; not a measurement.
{"formula": "Ca2YMoO6", "space_group": "C2/m", "property": "band gap and magnetic moments under pressure", "method": {"name": "r²SCAN+U (U = 2.7 eV on Mo), from cells of slightly less and more volume with the shape and atoms relaxed, at 0 K", "program": "dft", "known_error": "In our tests of r²SCAN on nine mostly stiff crystals without moments, the gap's dE/d ln V was on average 1.0 eV from the measured one and its dE/dP 7 meV per GPa, though a soft crystal's error per GPa can be many times that, and those tests say nothing of a magnet's slopes."}, "notes": ["The remaining notes are on the crystal's structure and ground state.", "The gap in r²SCAN+U may be too narrow, but a U on Mo or W can also open a gap in a crystal that is really a metal.", "r²SCAN+U can choose the wrong magnetic order, or give one to a crystal that really has none.", "A U can give moments to a compound with one d electron that really has none, as it does the metal SrVO₃, and VO₂, whose ions really pair."], "structure": {"cell": {"a": 9.727, "b": 5.789, "c": 5.696, "beta": 124.86}, "sites": [["Ca", "4i", 0.2479, 0, 0.7145], ["Y", "2a", 0, 0, 0], ["Mo", "2d", 0, 0.5, 0.5], ["O", "4i", 0.2758, 0, 0.1566], ["O", "8j", 0.0689, 0.2597, 0.3331]], "relaxed_in": "r²SCAN+U (U = 2.7 eV on Mo)", "starting_structure": "a calculated one from the Alexandria database"}, "values": {"gap_slope_with_pressure_meV_per_GPa": -8.2, "gap_slope_with_log_volume_eV": 1.22, "least_direct_gap_slope_with_log_volume_eV": 1.05, "log_moment_slope_with_log_volume": 0.36, "hydrostatic_bulk_modulus_GPa": 149}, "ground_state": {"method": "r²SCAN+U", "program": "dft", "energy_above_hull_meV_per_atom": 53, "band_gap_eV": 1.3, "magnetic_order": "antiferromagnetic"}, "notes_on_the_results": {"notes": ["With 2% less and more volume (steps of 0.02 in ln V), and the shape and atoms relaxed, in the same magnetic order, the pressure changes by +3.11 and −2.84 GPa, which is a bulk modulus of 149 GPa. Each 1% of volume changes a by 0.34%, b by 0.38% and c by 0.25%, and the angles too.", "The r²SCAN+U gap changes by −24 meV when squeezed and by +25 meV when stretched, so dE/d ln V is 1.22 eV and dE/dP is −8.2 meV per GPa.", "The least direct gap changes by −20 meV when squeezed and by +22 meV when stretched, so its dE/d ln V is 1.05 eV and its dE/dP is −7.1 meV per GPa.", "The integral of the spin density's size, which is 0.12 μB per atom, changes by −0.70% when squeezed and by +0.74% when stretched, so d ln m/d ln V is 0.36."]}, "run_times": {"this_property": ["r²SCAN+U relaxation in a fixed cell, 9 runs (20 atoms, 150 k-points, spin-polarised): from 32 s (2 steps) to 2.0 min (6 steps) on 16 vCPUs, summing to 9.9 min.", "r²SCAN+U single point with band energies, 3 runs (20 atoms, 150 k-points, bands at 83 k-points, spin-polarised): 23 to 36 s each on 16 vCPUs (AMD EPYC), summing to 83 s.", "Together these used 3.0 vCPU-hours."]}}